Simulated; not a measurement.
{"formula": "K3NaBr4", "space_group": "Cmmm", "property": "spin–orbit splittings at the band edges", "method": {"name": "r²SCAN with spin–orbit coupling", "program": "dft", "known_error": "In our tests on 11 semiconductors with no atom heavier than tellurium, r²SCAN's split-off energies were typically 5% under the measured ones (in Carrier and Wei, arXiv:cond-mat/0403409), while its gaps are usually too narrow, and its spin splittings have had only one test against measurement (Sakano et al., arXiv:1205.3005)."}, "notes": ["The bands, and so the gap, were made self-consistent with spin–orbit coupling, with no atom moved.", "The crystal has an inversion, which with time reversal keeps every level twofold, so no band's spins are split.", "The remaining notes are on the crystal's structure and ground state.", "The gap of a halide in r²SCAN+rVV10 is typically 25 to 35% too narrow, by our tests."], "values": {"r²SCAN_gap_without_the_coupling_eV": 5.02, "r²SCAN_gap_with_the_coupling_eV": 4.86, "valence_top_at": "Γ", "conduction_bottom_at": "Γ", "valence_spin_splitting_meV": 0, "valence_spin_splitting_coefficient_α_eV_Å": 0, "conduction_spin_splitting_meV": 0, "conduction_spin_splitting_coefficient_α_eV_Å": 0}, "structure": {"cell": {"a": 9.059, "b": 12.775, "c": 4.511}, "sites": [["K", "2a", 0, 0, 0], ["K", "4f", 0.25, 0.25, 0.5], ["Na", "2b", 0.5, 0, 0], ["Br", "4h", 0.2673, 0, 0.5], ["Br", "4i", 0, 0.2599, 0]], "relaxed_in": "r²SCAN+rVV10", "starting_structure": "a calculated one from the Alexandria database"}, "ground_state": {"method": "r²SCAN+rVV10", "program": "dft", "energy_above_hull_meV_per_atom": 17, "magnetic_order": "none"}, "notes_on_the_results": {"notes": ["Without the coupling, the valence edge at Γ has three levels within 4.3 meV. With it, the second pair of levels there lies 2.8 meV lower than the first, and the third 347 meV lower. The closest fit to one threefold level has a split-off energy of 345 meV. That doesn't count as a value, since without the coupling another level lies 317 meV lower, and the coupling here may be strong enough to mingle the two.", "Without the coupling, the conduction edge isn't a threefold level that lies clear of the other bands, so it gets no split-off energy."]}, "run_times": {"this_property": ["r²SCAN single point, 2 runs (8 atoms): 4 s (32 k-points) and 10 s (128 k-points) on 4 vCPUs (AMD EPYC).", "r²SCAN single point with band energies, 2 runs (8 atoms, 32 k-points): 4 s (bands at 4 k-points) and 13 s (bands at 63 k-points) on 4 vCPUs (AMD EPYC).", "r²SCAN+SOC single point with band energies (8 atoms, 32 k-points, with a search for the band edges over many further k-points): 7 s on 16 vCPUs (Intel Xeon).", "Together these used 3.9 vCPU-minutes."]}}